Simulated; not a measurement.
{"formula": "LaGdO2Br2", "space_group": "P4mm", "property": "refractive index and optical absorption", "method": {"name": "r²SCAN+rVV10 by independent particles, moved to HSE06's gap, without excitons, local fields, phonons or spin–orbit coupling", "program": "dft", "known_error": "We have no test on magnets, and in our tests on 54 other crystals with direct gaps over 1.2 eV, it missed the refractive index measured below the gap by 3% on average."}, "notes": ["The remaining notes are on the crystal's structure and ground state.", "The gap in r²SCAN+rVV10 is typically 20 to 30% too narrow, by our tests.", "r²SCAN+rVV10 can choose the wrong magnetic order, or give one to a crystal that really has none."], "caution": "The crystal's structure or ground state is in some doubt; see the notes after the results.", "values": {"refractive_index_at_long_wavelengths": 2.04, "electronic_permittivity": 4.16, "refractive_index_at_589_nm": 2.08, "refractive_index_at_589_nm_by_polarisation": {"across c": 2.1, "along c": 2.04}, "birefringence_at_long_wavelengths": 0.056, "birefringence_at_589_nm": 0.059, "abbe_number": 37, "onset_of_direct_absorption_at_1_per_μm_eV": 5.47, "onset_above_band_gap_eV": 0.1, "onset_of_direct_absorption_at_10_per_μm_eV": 5.79, "direct_absorption_at_589_nm_per_μm": 0, "efficiency_of_an_ideal_solar_cell_0.5_μm_thick_by_direct_absorption_percent": 0.0}, "structure": {"cell": {"a": 4.017, "c": 7.664}, "sites": [["La", "1a", 0, 0, 0], ["Gd", "1b", 0.5, 0.5, 0.3076], ["O", "2c", 0.5, 0, 0.1641], ["Br", "1a", 0, 0, 0.5103], ["Br", "1b", 0.5, 0.5, 0.8005]], "relaxed_in": "r²SCAN+rVV10", "starting_structure": "a calculated one from the Materials Project"}, "ground_state": {"method": "r²SCAN+rVV10", "program": "dft", "energy_above_hull_meV_per_atom": 18, "magnetic_order": "antiferromagnetic"}, "notes_on_the_results": {"notes": ["Every transition is moved up by 1.10 eV, which makes the least direct gap 5.37 eV, as in HSE06. That is also its band gap.", "The transition across r²SCAN+rVV10's least direct gap is forbidden or nearly so: its Kane energy 2|p|²/m is under 0.01 eV. The first transition at that point whose mean Kane energy is 1 eV or more lies 0.51 eV higher.", "The polarisations' onsets lie close together: their spread, from where one reaches 1 per μm to where all do, is 0.04 eV.", "Up to 12 eV, the mean ε₂, smoothed by 0.1 eV, has peaks of 1.4 at 6.0 eV and 6.9 at 10.0 eV.", "In a magnet one shift for all transitions is crude, and those within an ion's own shell, which colour many such crystals, are missing. r²SCAN+rVV10 misplaces the f levels of La and Gd, so the transitions from or to them are unreliable.", "The onsets share the error of HSE06's gap. In our tests on crystals other than halides to which it gave 4 to 6 eV, HSE06 missed 14 measured band gaps by 0.4 eV on average, nearly always too narrow, and 28 edges of absorption by as much, either way.", "The remaining notes are on the crystal's structure and ground state.", "The crystal's strongest bonds, judged by their lengths, formed layers before its relaxation, and now form a three-dimensional network."]}, "run_times": {"this_property": ["HSE06 single point with band energies (12 atoms, 32 k-points, bands at 1 k-point, spin-polarised): 46 s on 16 vCPUs (Intel Xeon).", "r²SCAN+rVV10 single point with independent-particle optics (12 atoms, 150 k-points, 75-point k-mesh for the optics, 151 bands, k·p interpolation between the k-points, spin-polarised): 4.2 min on 4 vCPUs (Intel Xeon).", "r²SCAN+rVV10 single point with independent-particle optics (12 atoms, 150 k-points, 1 k-point for the optics, 74 empty bands, spin-polarised): 2.7 min on 4 vCPUs (Intel Xeon).", "Together these used 40 vCPU-minutes."]}}